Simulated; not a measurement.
{"formula": "CsNp(PO4)2", "space_group": "P-3", "property": "magnetic ground state among collinear orders", "method": {"name": "r²SCAN+U (U = 1 eV on Np)", "program": "dft", "known_error": "Our tests don't give its error for the magnetic order of a compound of Np or Pu, and it can choose the wrong order, or give one to a crystal that really has none."}, "notes": ["The moments are spins alone, and a site's is that within a sphere whose radius is about 0.4 of its atom's shortest bond.", "The values with spin–orbit coupling rest on a further run, with no atom moved and the spins started along c. All the others leave it out. A small change in an actinide's spin doesn't show that the coupling matters little.", "The moments on neptunium are the spins alone, without the orbital moment, which opposes the spin and is usually as large or larger. The real moments on neptunium, and their order, may be quite different, or they may vanish.", "With spin–orbit coupling a gap in r²SCAN+U is usually too narrow, so it needn't be nearer the real one than the gap without."], "caution": "Some of these results are doubtful; see the notes after them.", "values": {"magnetic_order": "ferromagnetic", "kind_of_order_is_decided_in_this_method": false, "net_moment_μB_per_formula_unit": 2.0, "magnetisation_T": 0.11, "site_moments_μB": {"Np": 1.87}, "with_spin_orbit": {"sizes_of_spin_moments_μB": {"Np": 1.74}, "net_spin_moment_μB_per_formula_unit": 1.9}, "without_it_on_the_same_k_points": {"sizes_of_spin_moments_μB": {"Np": 1.87}, "net_spin_moment_μB_per_formula_unit": 2.0}, "list_of_orders": [{"order": "spins opposed in none of the Np–Np pairs at 5.15 Å and all at 9.20 Å", "energy_meV_per_magnetic_atom": -0.1}, {"order": "parallel spins", "energy_meV_per_magnetic_atom": 0}, {"order": "spins opposed in 2/3 of the Np–Np pairs at 5.15 Å and all at 9.20 Å", "energy_meV_per_magnetic_atom": 1.4}, {"order": "spins opposed in 2/3 of the Np–Np pairs at 5.15 Å and none at 9.20 Å", "energy_meV_per_magnetic_atom": 1.4}]}, "structure": {"cell": {"a": 5.155, "c": 9.202}, "sites": [["Cs", "1a", 0, 0, 0], ["Np", "1b", 0, 0, 0.5], ["P", "2d", "1/3", "2/3", 0.2943], ["O", "2d", "1/3", "2/3", 0.1335], ["O", "6g", 0.081, 0.3661, 0.3606]], "relaxed_in": "r²SCAN+U (U = 1 eV on Np)", "starting_structure": "a calculated one from the Open Quantum Materials Database"}, "ground_state": {"method": "r²SCAN+U", "program": "dft", "energy_above_hull_meV_per_atom": 20}, "notes_on_the_results": {"notes": ["By their coarse meshes of k-points, the list's energies can be several meV off.", "The magnetic order is undecided, since the lowest states are too close to rank with confidence. One of them has opposed spins and no net moment, and the values are for another.", "This is the lowest state found from six collinear starts. The list's distances and energies, per Np, are from rougher runs with fewer k-points, on the structure relaxed from parallel spins. With the full k-points, and relaxed only where that promised a gain, the best other state lies within 0.1 meV per Np of it. In the rougher runs, an opposed order at +1.4 meV per Np has a gap in r²SCAN+U that is 0.11 eV wider than parallel spins'. The list leaves out further states, from +1.4 up.", "The electrons with a U may settle in several states, and this is the lowest that a search found in this cell."]}}